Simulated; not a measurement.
{"formula": "TmHI2", "space_group": "R3m", "property": "band gap", "method": {"name": "HSE06, without phonons or spin–orbit coupling, but for the values that name the coupling", "program": "our DFT code", "known_error": "In our tests on six semiconductors with 4f electrons in the core, HSE06's gap was narrower than the measured one, mostly an edge of absorption, by 0.35 eV on average and by up to 0.6."}, "notes": ["HSE06's band edges were sought on its k-mesh, at points where the ground state's bands lie at or near their edges, and where its own levels pointed to a narrower gap. So a place that symmetry doesn't fix is usually taken from those bands, and is only rough.", "Real 4f levels can lie within the gap, and absorb light below it.", "Coordinates of k are in the reciprocal axes of the conventional cell.", "The remaining notes are on the crystal's structure and ground state.", "Tm is calculated as trivalent, with its 4f electrons held in the core, so their moment and levels are left out. Its PAW file is pslibrary's, regenerated with an added f projector that was set by agreement with VASP.", "Tm's empty 4f level may really lie below the conduction band, and narrow the gap.", "The ground state's values with spin–orbit coupling are our DFT code's without it, plus the changes that VASP finds in r²SCAN, since our DFT code can't add it with our PAW files that hold 4f electrons in the core."], "caution": "The crystal's structure or ground state is in some doubt; see the notes after the results.", "values": {"band_gap_eV": 3.69, "gap_type": "indirect", "valence_top_at": "near k = (0.01, 0.04, 1.5)", "conduction_bottom_at": "near k = (0.19, 0.04, 0)", "least_direct_gap_eV": 3.99, "least_direct_gap_at": "zone-boundary point k = (0, 0, 1.5)", "band_gap_with_spin_orbit_eV": 3.51, "least_direct_gap_with_spin_orbit_eV": 3.8}, "structure": {"cell": {"a": 3.92, "c": 23.048}, "sites": [["Tm", "3a", 0, 0, 0], ["H", "3a", 0, 0, 0.3333], ["I", "3a", 0, 0, 0.5763], ["I", "3a", 0, 0, 0.757]], "relaxed_in": "r²SCAN+rVV10", "starting_structure": "a calculated one from the Alexandria database"}, "ground_state": {"method": "r²SCAN+rVV10", "program": "our DFT code", "energy_above_hull_meV_per_atom": 0, "band_gap_eV": 3.24, "band_gap_with_spin_orbit_eV": 3.06, "magnetic_order_without_4f_moments": "none"}, "notes_on_the_results": {"notes": ["The gap with spin–orbit coupling is HSE06's, less the 0.18 eV that the coupling takes from the gap in VASP's r²SCAN on this structure. That is only an estimate, and may be too wide, since VASP's band edges weren't searched for. The least direct gap with it is estimated in the same way. The coupling can't be added in our DFT code, since our PAW files with 4f electrons in the core are only scalar-relativistic.", "The remaining notes are on the crystal's structure and ground state.", "The ground state's band edges weren't searched for again with spin–orbit coupling, so its gap with that may be too wide."]}, "run_times": {"this_property": ["Our DFT code, HSE06 single point with band energies (4 atoms, 50 k-points, bands at 3 k-points): 18 s on 16 vCPUs (Intel Xeon)."]}}